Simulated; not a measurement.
{"formula": "K4Na2Si6O15", "space_group": "C2/c", "property": "refractive index and optical absorption", "method": {"name": "r²SCAN by independent particles, moved to HSE06's gap, without excitons, local fields, phonons or spin–orbit coupling", "program": "dft", "known_error": "In our tests on 54 crystals with direct gaps over 1.2 eV, it missed the refractive index measured below the gap by 3% on average, while Abbe numbers were about a quarter too high, and absorption near the edge was often only half the measured."}, "notes": ["The remaining notes are on the crystal's structure and ground state.", "The gap in r²SCAN is typically 20 to 30% too narrow, by our tests."], "structure": {"cell": {"a": 19.759, "b": 7.329, "c": 12.685, "beta": 117.91}, "sites": [["K", "8f", 0.0634, 0.1257, 0.1686], ["K", "8f", 0.2479, 0.3167, 0.1634], ["Na", "8f", 0.0813, 0.4121, 0.5904], ["Si", "8f", 0.0665, 0.2463, 0.887], ["Si", "8f", 0.1507, 0.1076, 0.5007], ["Si", "8f", 0.1746, 0.4531, 0.3856], ["O", "4e", 0, 0.7249, 0.25], ["O", "8f", 0.0422, 0.3157, 0.9815], ["O", "8f", 0.0867, 0.0254, 0.8961], ["O", "8f", 0.1321, 0.3089, 0.435], ["O", "8f", 0.1441, 0.1144, 0.6194], ["O", "8f", 0.1457, 0.3434, 0.9021], ["O", "8f", 0.1596, 0.4164, 0.2545], ["O", "8f", 0.234, 0.04, 0.5144]], "relaxed_in": "r²SCAN", "starting_structure": "a measured one from the Crystallography Open Database"}, "values": {"refractive_index_at_long_wavelengths": 1.51, "electronic_permittivity": 2.28, "refractive_index_at_589_nm": 1.52, "refractive_index_at_589_nm_by_polarisation": {"nearly perpendicular to the bc plane": 1.51, "along b": 1.52, "at 7° from c": 1.53}, "birefringence_at_long_wavelengths": 0.017, "birefringence_at_589_nm": 0.017, "abbe_number": 71, "onset_of_direct_absorption_at_1_per_μm_eV": 6.25, "onset_above_band_gap_eV": 0.26, "onset_of_direct_absorption_at_10_per_μm_eV": 7.96, "direct_absorption_at_589_nm_per_μm": 0, "efficiency_of_an_ideal_solar_cell_0.5_μm_thick_by_direct_absorption_percent": 0.0}, "ground_state": {"method": "r²SCAN", "program": "dft", "energy_above_hull_meV_per_atom": 4, "magnetic_order": "none"}, "notes_on_the_results": {"notes": ["Every transition is moved up by 1.09 eV, which makes the least direct gap 6.00 eV, as in HSE06. That is also its band gap, to within 0.02 eV.", "The transition across r²SCAN's least direct gap, at Γ, is forbidden or nearly so: its Kane energy 2|p|²/m is under 0.01 eV. The first transition at that point whose mean Kane energy is 1 eV or more lies 1.48 eV higher.", "Some polarisation reaches 1 per μm at 6.11 eV, and at 7.06 eV all of them do, a spread of 0.95 eV. The first polarisation lies at 40° from a and the last along c, 76° apart.", "Up to 13 eV, the mean ε₂, smoothed by 0.1 eV, has a peak of 2.1 at 11.2 eV.", "The onsets share the error of HSE06's gap. In our tests on crystals other than halides to which it gave 4 to 6 eV, HSE06 missed 14 measured band gaps by 0.4 eV on average, nearly always too narrow, and 28 edges of absorption by as much, either way."]}, "run_times": {"this_property": ["HSE06 single point with band energies (54 atoms, 12 k-points, bands at 5 k-points): 58 s on 32 vCPUs (AMD EPYC).", "r²SCAN single point with independent-particle optics (54 atoms, 24 k-points, 12-point k-mesh for the optics, 337 bands, k·p interpolation between the k-points): 60 s on 16 vCPUs (AMD EPYC).", "r²SCAN single point with independent-particle optics (54 atoms, 24 k-points, 1 k-point for the optics, 105 empty bands): 42 s on 16 vCPUs (AMD EPYC).", "Together these used 58 vCPU-minutes."]}}